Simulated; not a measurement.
{"formula": "NaV2O5", "space_group": "Pmmn", "property": "the electronic and static permittivities, Born charges and optical vibrations at Γ", "method": {"name": "the dielectric response, starting from the crystal as relaxed in HSE06+D3", "program": "our DFT code", "as_run": ["Our DFT code calculated the response to a field and the vibrations at Γ by perturbation theory in HSE06+D3, for the relaxed crystal, in its magnetic order and averaged over that order's domains. The force constants come from a coarser k-mesh than usual, on which soft polar vibrations come out too soft."], "in_general": "Perturbation theory gives the electronic permittivity and, except in most magnets, the Born charges. Where it can't take the ground state's functional, another stands in. Harmonic vibrations give the ions' part. Against measurements, r²SCAN's electronic permittivity was typically 5% off (HSE06's 2%), at worst 31% high or 66% low, and the top frequency 3%. Across 120 crystals, r²SCAN's static permittivity was typically 4% off below 20, and 21% above. Our DFT code gives the electrons' response and force constants. A repeat uses VASP. Our own scripts take slopes where runs give only forces or Berry phases, impose symmetry and sum rules, find the modes, and apply Gonze and Lee's formulas."}, "notes": ["Our DFT code calculated the response to a field and the vibrations at Γ by perturbation theory in HSE06+D3, for the relaxed crystal, in its magnetic order and averaged over that order's domains. The force constants come from a coarser k-mesh than usual, on which soft polar vibrations come out too soft."], "caution": "Some of these results are doubtful; see the notes after them.", "values": {"electronic_permittivity": null, "static_permittivity": null, "refractive_index": null, "birefringence": null, "lowest_optical_vibration_at_Γ_in_cm⁻¹": null, "highest_vibration_at_Γ_without_the_longitudinal_shift_in_cm⁻¹": null, "highest_vibration_at_Γ_with_the_longitudinal_shift_in_cm⁻¹": null}, "structure": {"origin_choice": 2, "cell": {"a": 3.574, "b": 11.137, "c": 4.667}, "sites": [["Na", "2a", 0.25, 0.25, 0.1388], ["V", "4e", 0.25, 0.598, 0.3863], ["O", "2b", 0.25, 0.75, 0.51], ["O", "4e", 0.25, 0.0725, 0.4901], ["O", "4e", 0.25, 0.6138, 0.0475]], "relaxed_in": "HSE06+D3", "starting_structure": "a measured one from the Crystallography Open Database"}, "notes_on_the_results": {"notes": ["This tool's values are printed only as calculated, and are too unsure to count as results. The response to a field didn't converge with the k-points of our usual mesh, and a run on a finer one gave no result. It has a soft vibration that may be polar, which may need a finer k-mesh than is used for a cell of this size.", "Electronic permittivity ε∞, with the ions held: 4.15 along a, 40.05 along b and 3.40 along c, with a mean of 15.87. Well below the gap and above the vibrations, the mean gives a refractive index of 3.984, and the birefringence is 4.484.", "Born charges in e, as means over directions: Na +0.03 (principal values −2.38, +1.09 and +1.36), V −1.57 (principal values −13.51, +4.33 and +4.46), O1 +14.73 (principal values −1.04, −0.87 and +46.09), O2 −5.33 (principal values −13.40, −3.73 and +1.14), O3 −0.47 (principal values −5.74, −0.71 and +5.04).", "The static permittivity is too unsure to count as a result. A vibration at Γ is imaginary, at 1554i cm⁻¹, so in HSE06+D3 the crystal would distort, unless zero-point motion or heat holds it. The ions' response holds only at a minimum. Moving the atoms along the vibration at 1554i cm⁻¹ would lower the space group to Pmn2_1. From the electrons and the real vibrations alone, the static permittivity would be 8.90 along a, 46.6 along b and 6.17 along c, with a mean of 20.5.", "Optical vibrations at Γ, without the longitudinal shift, run from 1554i to 1050 cm⁻¹, and number 45. Other imaginary ones lie at 450i cm⁻¹. The lowest one's kinetic energy is 92% O, and the highest one's 75% O and 25% V. With the field that a long polar wave brings, the highest frequency in any direction is 1115 cm⁻¹.", "By site, the lowest vibration's kinetic energy is 75% O1 and 11% O2."], "on_the_method": {"caveats": ["This tool's values are printed only as calculated, and are too unsure to count as results. The response to a field didn't converge with the k-points of our usual mesh, and a run on a finer one gave no result. It has a soft vibration that may be polar, which may need a finer k-mesh than is used for a cell of this size.", "The static permittivity is too unsure to count as a result. A vibration at Γ is imaginary, at 1554i cm⁻¹, so in HSE06+D3 the crystal would distort, unless zero-point motion or heat holds it.", "Other imaginary ones lie at 450i cm⁻¹."]}}, "run_times": {"this_calculation": ["Our DFT code, HSE06+D3 DFPT Γ-point phonons with their ground state (32 atoms, 12 k-points, spin-polarised): 3.4 h on 32 vCPUs (Intel Xeon).", "Our DFT code, HSE06 single point (32 atoms, 20 k-points, spin-polarised): 3.4 min on 16 vCPUs (AMD EPYC).", "Our DFT code, HSE06 DFPT permittivity and Born charges with their ground state (32 atoms, 20 k-points, spin-polarised): 74 min on 32 vCPUs (AMD EPYC).", "Our DFT code, HSE06 DFPT permittivity and Born charges with their ground state, unfinished (32 atoms, 84 k-points, spin-polarised): 17 h on 32 vCPUs (AMD EPYC).", "Together these used 681 vCPU-hours."]}}